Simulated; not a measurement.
{"formula": "Sc6MgIn", "space_group": "P4/mmm", "property": "relaxed structure and formation energy", "method": {"name": "r²SCAN", "program": "dft", "known_error": "On alloys and other crystals with few anions or none in our tests, it missed measured formation enthalpies by 0.05 eV per atom and volumes by 1.5% on average. Its competing phases and elements may have used any of our builds. Put on one zero, their energies agreed within 0.13 meV per atom in nine of ten, but about one magnetic run in fifty ended in another state."}, "notes": ["A learned potential took the relaxation's first steps, and DFT finished it. No distortion of lower symmetry was looked for, except any that an order of spins or orbitals brings, so the crystal may be unstable against one.", "The hull is built from a list of measured and predicted phases of these elements, in the same method. Most of those were relaxed by a learned potential and then loosely by DFT, which in a few left the potential's cell as it was.", "In our tests the cohesive energies of 22 transition metals missed by 0.4 eV per atom on average, and a compound carries its elements' errors in proportion.", "The states at the Fermi level are averaged over about 0.1 eV.", "A label such as Sc1 counts that element's sites, in the structure's order.", "The formation energy is relative to hcp Sc (ferromagnetic in r²SCAN, unlike the real metal; the moments lower that metal by about 40 meV per Sc atom), hcp Mg and tetragonal In.", "Our list of phases has no other structure of this formula, so none was compared.", "r²SCAN can give a metal moments that are too large, or that the real one lacks, and can choose the wrong order."], "caution": "Some of these results are doubtful; see the notes after them.", "values": {"formation_energy_eV_per_atom": -0.161, "energy_above_hull_meV_per_atom": 40, "cohesive_energy_eV_per_atom": 3.7, "band_gap_eV": 0.0, "states_at_fermi_level_per_eV_per_atom": 0.87, "unenhanced_sommerfeld_coefficient_mJ_per_K2_per_mol_of_atoms": 2.04, "density_g_per_cm3": 3.57, "volume_Å3_per_atom": 23.77, "magnetic_order": "ferromagnetic", "kind_of_order_is_decided_in_this_method": false, "net_moment_μB_per_formula_unit": 3.67, "dimensions_of_bonding": 3, "is_polar": false, "nearest_neighbours_Å": {"Sc–In": 3.2, "Sc–Sc": 3.2, "Sc–Mg": 3.21}, "neighbours": {"Sc1": "4 Mg at 3.21 Å and 8 Sc at 3.27 Å [cuboctahedron]", "Sc2": "8 Sc at 3.20 Å and 4 In at 3.21 Å [cuboctahedron]", "Sc3": "8 Sc (2 at 3.20, 4 at 3.21 and 2 at 3.27 Å), 2 In at 3.20 Å and 2 Mg at 3.27 Å [cuboctahedron]", "Mg": "12 Sc (4 at 3.21 and 8 at 3.27 Å) [cuboctahedron]", "In": "12 Sc (8 at 3.20 and 4 at 3.21 Å) [cuboctahedron]"}, "lowest_mixture_of_other_formulas": [{"formula": "Sc3In", "space_group": "P6_3/mmc", "share_of_atoms": 0.5, "formation_energy_eV_per_atom": -0.382, "structure_is_from": "the Materials Project"}, {"formula": "Sc4Mg3", "space_group": "I4/mmm", "share_of_atoms": 0.292, "formation_energy_eV_per_atom": -0.036, "structure_is_from": "Alexandria"}, {"formula": "Sc", "share_of_atoms": 0.208}], "energy_above_that_mixture_meV_per_atom": 40}, "structure": {"cell": {"a": 4.545, "c": 9.205}, "sites": [["Sc", "1a", 0, 0, 0], ["Sc", "1b", 0, 0, 0.5], ["Sc", "4i", 0, 0.5, 0.2554], ["Mg", "1c", 0.5, 0.5, 0], ["In", "1d", 0.5, 0.5, 0.5]], "relaxed_in": "r²SCAN", "before_relaxation": {"source": "a calculated one from the Alexandria database", "space_group": "P4/mmm", "cell": {"a": 4.535, "c": 9.166}, "sites": [["Sc", "1a", 0, 0, 0], ["Sc", "1b", 0, 0, 0.5], ["Sc", "4i", 0, 0.5, 0.2538], ["Mg", "1c", 0.5, 0.5, 0], ["In", "1d", 0.5, 0.5, 0.5]]}}, "notes_on_the_results": {"notes": ["The magnetic order is undecided, since the lowest states are too close to rank with confidence."]}, "run_times": {"relaxation_and_ground_state": ["The learned potential PET-MAD, first guess at the structure, which DFT may not use (8 atoms): 11 s on 4 vCPUs (AMD EPYC).", "r²SCAN single point, 10 runs (8 atoms): from 9 s (216 k-points, light settings) to 40 s (486 k-points, spin-polarised) on 4 vCPUs (AMD EPYC), summing to 3.8 min.", "r²SCAN single point, 6 runs (16 atoms, spin-polarised, light settings): from 23 s (108 k-points) to 63 s (147 k-points) on 16 vCPUs (AMD EPYC), summing to 3.5 min.", "r²SCAN relaxation, 3 runs (8 atoms, spin-polarised): from 12 s (192 k-points, 4 steps) to 42 s (486 k-points, 6 steps) on 16 vCPUs (AMD EPYC), summing to 79 s.", "r²SCAN single point, 2 runs (8 atoms, 216 k-points, spin-polarised, light settings): 60 to 64 s each on 4 vCPUs (AMD EPYC).", "r²SCAN relaxation (8 atoms, 192 k-points, spin-polarised, 5 steps): 62 s on 16 vCPUs (AMD EPYC).", "r²SCAN single point with band energies (8 atoms, 486 k-points, bands at 121 k-points, spin-polarised): 17 s on 16 vCPUs (AMD EPYC).", "Together these used 2.0 vCPU-hours."]}}